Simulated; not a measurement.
{"formula": "K3NaNp2Te6", "space_group": "C2/m", "property": "orbital make-up of the electronic states", "method": {"name": "r²SCAN+rVV10, with Löwdin's projections of the states", "program": "our DFT code", "known_error": "In our tests on 61 crystals, our DFT code and VASP agreed within 0.05 eV on a centre and 1 point on a share nine times in ten, but another choice of orbitals often changes a share by 10 to 60% of itself, and typically moves a centre by 0.1 eV, or by 0.3 for an early metal's d and 0.7 for a metal's p."}, "notes": ["Our DFT code projects the states on free atoms' orbitals, made orthogonal by Löwdin's method, and our own script averages over energy, so counts and shares are approximate.", "The remaining notes are on the crystal's structure and ground state.", "A partly filled 5f shell has several states in r²SCAN, and a calculation can end in one that is up to 0.1 eV per atom above the lowest, with another gap and another ranking of the magnetic orders.", "The ground state's moments on neptunium are the spins alone, without the orbital moments that spin–orbit coupling brings. The real moments on neptunium, and their order, may be quite different, or they may vanish.", "With moments on an open 5f shell, the gap in r²SCAN+rVV10 was typically one to two thirds of HSE06's in our tests, both without spin–orbit coupling, which may narrow them.", "With spin–orbit coupling a gap in r²SCAN+rVV10 is usually too narrow, so it needn't be nearer the real one than the gap without.", "r²SCAN+rVV10 can choose the wrong magnetic order, or give one to a crystal that really has none."], "caution": "The crystal's structure or ground state is in some doubt; see the notes after the results.", "values": {"filled_shells": null, "shares_of_the_band_edges_percent": null}, "structure": {"cell": {"a": 7.874, "b": 13.629, "c": 8.445, "beta": 108.02}, "sites": [["K", "2a", 0, 0, 0], ["K", "4g", 0, 0.3417, 0], ["Na", "2d", 0, 0.5, 0.5], ["Np", "4h", 0, 0.1677, 0.5], ["Te", "4i", 0.2186, 0, 0.7088], ["Te", "8j", 0.2476, 0.3237, 0.7132]], "relaxed_in": "r²SCAN+rVV10", "starting_structure": "a calculated one from the Alexandria database"}, "ground_state": {"method": "r²SCAN+rVV10", "program": "our DFT code", "energy_above_hull_meV_per_atom": 0, "magnetic_order": "antiferromagnetic"}, "notes_on_the_results": {"notes": ["A run for this analysis departs from the ground state's: a moment differs by 0.16 μB and the gap between the same k-points is 0.28 eV in place of 0.95. So one of the two isn't converged, or they are in different states. For that reason its figures, which follow, don't count as the crystal's values. Filled states per atom, of the shells that this analysis covers, with their centre, and in brackets their mean energies around the 10% and the 90% mark: K 3p, 6.0 electrons at −13.82 eV (−13.88 to −13.77); Np 6d, 2.3 electrons at −2.96 eV (−10.12 to −1.21); Np 5f, 4.1 electrons at −0.93 eV (−1.60 to −0.30); Te 5s, 1.7 electrons at −10.10 eV (−10.50 to −9.67); Te 5p, 4.7 electrons at −1.65 eV (−2.76 to −0.66). Energies are from the valence-band top, and states are counted down to −12 eV, or −17 for K 3p, Np 6d, Te 5s and Te 5p. A shell may have gaps between its marks, and a little weight in a distant band can pull either one far out. The d shell of Np is wide enough to take in part of its neighbours' states, so its count can be too high. The highest energy at which K 3p holds most of the states is −13.76 eV, and the next band begins 2.90 eV above that. In reality the 5f states of Np are much changed by spin–orbit coupling and by correlation, which are left out, so their figures are only a rough guide.", "A run for this analysis departs from the ground state's: a moment differs by 0.16 μB and the gap between the same k-points is 0.28 eV in place of 0.95. So one of the two isn't converged, or they are in different states. For that reason its figures, which follow, don't count as the crystal's values. States within 0.3 eV of the valence-band top: 49% Np 5f, 45% Te 5p, 3% Np 6d and 1% Te 5s. The highest filled state itself is 58% Te 5p, 39% Np 5f and 1% Np 6d. States within 0.3 eV of the conduction-band bottom: 53% Te 5p, 42% Np 5f and 3% Np 6d. The lowest empty state itself is 57% Te 5p, 39% Np 5f and 2% Np 6d. The analysis covers only Np 6d, Np 5f, Te 5s and Te 5p, so any other shell, such as the s of K, Na and Np, counts among the other orbitals, however large its part. In reality the 5f states of Np are much changed by spin–orbit coupling and by correlation, which are left out, so their figures are only a rough guide.", "The remaining notes are on the crystal's structure and ground state.", "The ground state's band edges weren't searched for again with spin–orbit coupling, so its gap with that may be too wide."]}, "run_times": {"this_property": ["Our DFT code, r²SCAN+rVV10 single point with density of states (24 atoms, 48 k-points, 245-point k-mesh for the density of states, spin-polarised): 27 min on 16 vCPUs (Intel Xeon).", "Our DFT code, r²SCAN+rVV10 single point with density of states (24 atoms, 120 k-points, 245-point k-mesh for the density of states, spin-polarised): 26 min on 32 vCPUs (Intel Xeon).", "Together these used 21 vCPU-hours."]}}